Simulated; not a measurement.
{"formula": "Sc3RuC4", "space_group": "C2/m", "property": "orbital make-up of the electronic states", "method": {"name": "r²SCAN, with Löwdin's projections of the states", "program": "our DFT code", "known_error": "In our tests on 61 crystals, our DFT code and VASP agreed within 0.05 eV on a centre and 1 point on a share nine times in ten, but another choice of orbitals often changes a share by 10 to 60% of itself, and typically moves a centre by 0.1 eV, or by 0.3 for an early metal's d and 0.7 for a metal's p."}, "notes": ["Our DFT code projects the states on free atoms' orbitals, made orthogonal by Löwdin's method, and our own script averages over energy, so counts and shares are approximate.", "A shell's centre is the mean energy of the middle 80% of its filled states, over all its element's atoms, and its marks are the means around their 10% and 90% points. Its count includes its share of the bonds, so a formally empty shell has one too.", "Energies are from the Fermi level, and states are counted down to −12 eV, or −17 for Sc 3d and C 2p. A shell may have gaps between its marks, so its centre is a mean and needn't be a level. Weight in a distant band can pull a mark far out, and the centre too.", "Densities of states are of both spins, and are converged to about 5%, except beside narrow peaks and in dips. Those at the Fermi level are averaged over about 0.1 eV, so beside a steep edge they take in its tail.", "The rest of the states lies in shells that aren't named, such as most elements' outer s, or in no orbital, as between the atoms. Most metals' empty p shells aren't projected on, so their neighbours' counts and shares take in part of that weight.", "The d shell of Sc is wide enough to take in part of the neighbours' states, so its weight in the filled states and at the Fermi level can be too high."], "structure": {"cell": {"a": 12.803, "b": 4.471, "c": 6.678, "beta": 105.13}, "sites": [["Sc", "2a", 0, 0, 0], ["Sc", "2c", 0, 0, 0.5], ["Sc", "4i", 0.3094, 0, 0.4045], ["Sc", "4i", 0.3113, 0, 0.9061], ["Ru", "4i", 0.4997, 0, 0.2641], ["C", "8j", 0.1285, 0.1596, 0.315], ["C", "8j", 0.1294, 0.1592, 0.8138]], "relaxed_in": "r²SCAN", "starting_structure": "a measured one from the Crystallography Open Database"}, "values": {"filled_shells": {"Sc 3d": {"electrons_per_atom": 1.8, "centre_eV": -3.16, "lower_mark_eV": -8.9, "upper_mark_eV": -0.7}, "Ru 4d": {"electrons_per_atom": 7.1, "centre_eV": -2.89, "lower_mark_eV": -6.0, "upper_mark_eV": -1.0}, "C 2p": {"electrons_per_atom": 3.3, "centre_eV": -4.68, "lower_mark_eV": -9.3, "upper_mark_eV": -1.3}}, "states_at_the_fermi_level_per_eV_per_atom": 0.24, "mean_states_per_eV_per_atom_in_ranges_from_the_fermi_level": {"−1.5 to 0 eV": 0.44, "−0.3 to 0 eV": 0.25, "0 to 0.3 eV": 0.28, "0 to 1.5 eV": 0.34}, "shares_at_the_fermi_level_percent": {"C 2p": 35, "Sc 3d": 35, "Ru 4d": 25, "the rest": 5}, "states_at_the_fermi_level_per_eV_per_atom_of_its_element": {"Sc 3d": 0.22, "Ru 4d": 0.48, "C 2p": 0.17}}, "ground_state": {"method": "r²SCAN", "program": "our DFT code", "energy_above_hull_meV_per_atom": 0, "magnetic_order": "none"}, "notes_on_the_results": {"notes": ["Within 1.5 eV of the Fermi level the density of states, per eV and atom and averaged over about 0.1 eV, is highest (0.69) at −1.35 eV. Within 1.5 eV of the Fermi level it is lowest (0.23) at −0.05 eV."]}, "run_times": {"this_property": ["Our DFT code, r²SCAN single point with density of states (16 atoms, 486 k-points, 2,560-point k-mesh for the density of states): 55 s on 16 vCPUs (AMD EPYC)."]}}